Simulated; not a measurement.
{"film": "amorphous In–Ga–Zn oxide (In:Ga:Zn = 2:1:3)", "defect": "one added H", "method": "Plane-wave PAW DFT in VASP 6.6.1, with the potentials In_d, Ga_d_GW, Zn, O and H, at 450 eV, in a periodic amorphous cell of about 72 metal atoms, made self-consistent at the one k-point (¼, ¼, ¼). Each run begins with a rough one in PBEsol, which in a charged cell gives a BRMIX warning, as it starts from neutral atoms. Every run is a single point at a structure that r²SCAN relaxed in our DFT code, in a cell that a learned potential had quenched. A defect's structure is a minimum from a search about one site. It needn't be the lowest there, nor its charge the stable one. The cell has one defect for about 100 O, and a uniform background cancels any charge. Its O are matched to the perfect film's by the least movement, which also names any vacant site, and a distance from the defect is from the nearest of that site and its H. r²SCAN and LAK are meta-GGAs, and HSE06 is a screened hybrid. A quadrupole coupling, as NMR sees it, is C_Q = eQV_zz/h, where V_zz is the largest principal value in size of the electric field gradient at the nucleus, with the atoms at rest and no spin. η is that tensor's asymmetry, from 0 to 1, and near 1 the sign of C_Q means little. Q is 2.85783 for ²H, −25.58 for ¹⁷O, 772 for ¹¹⁵In, 107 for ⁷¹Ga and 122 for ⁶⁷Zn, in mb (Pyykkö, Mol. Phys. 116, 1328, 2018), the last good to 8%. The cores are frozen, so their polarisation is left out. The atoms described are any H, any hydroxyl's O, the nearest metal to any H on metal and, where electrons are trapped, the nearby metal or pair of metals whose spheres gain most s electrons in r²SCAN. Beside an H, those must also match the metals that hold the electrons in our DFT code. If that leaves no O or no metal, the most changed one is added, which is that within 4 Å whose 1s level the defect moves most, up or down. In, Ga and Zn count as bonded to O within 2.65, 2.35 and 2.5 Å, and to H within 2.45, 2.2 and 2.25, and H to O within 1.3.", "film's_making": "The film is modelled by 7 cubic, periodic and stoichiometric cells of 162 atoms, with no surface and no hydrogen of their own. A learned potential cooled each from a melt, at 10 K/ps from 1,900 to 700 K, at no pressure. 3 more of this film's cells were dropped for beginning to crystallise. r²SCAN relaxed the cells to zero pressure, though a cube keeps a shear stress of about 1 GPa, and aged them: it put a vacancy (neutral, and +2) or a proton at each O, or a hydride beside each metal atom, relaxed, undid that and relaxed again, and kept any form that was over 0.04 eV lower with no O–O or metal–metal bond. A wider search can still find lower ones. A sputtered or ALD film isn't made so, and its structure may differ.", "known_errors": "Against PySCF's r²SCAN with all electrons in 11 small molecules, the gradients at In, Ga and Zn were on average 10 to 12% too small with the usual potentials, and 2 to 4% with semicore ones, which free the next s and p shells. With either they were about 4% too small at O, and 3% too large at H. In four cells of amorphous InGaZnO₄, semicore potentials raised In's by 10%, Ga's by 9% and Zn's by 4%. No value here is corrected for that. In five defects' cells with the usual potentials, a cutoff of 600 eV or four k-points moved an element's in r²SCAN by under 1% on average. No larger cell was tried, and no second code has repeated a film.", "lab_check": "Against seven measured couplings of Zn, Ga and O in crystalline oxides and hydroxides, r²SCAN's median miss was 20%, which misses our bar of 15%, LAK's 20% and HSE06's 18%. r²SCAN's were 20 to 26% too small at three Ga, 43% at the one Zn, and up to 17% too large at three O. With semicore potentials, which we tried afterwards, its median miss was 18%. We found none at In or H, or in a film.", "series": "Quadrupole couplings: added H atoms in amorphous In–Ga–Zn oxide (In:Ga:Zn = 2:1:3)", "cell": {"name": "cell 2, site 161", "atoms_with_no_defect": "In24 Ga12 Zn36 O90", "side_Å": 12.63, "film's_density_g/cm³": 6.06}, "charge": "−1", "hydrogen_is": "a hydroxyl", "atoms_within_4_Å_of_the_defect_or_described_below,_by_their_numbers_in_this_cell,_xyz_in_Å": "H 162: 0.00 0.00 0.00; O 107: -0.97 0.10 -0.03; O 148: 2.07 0.06 0.32; Zn 39: -1.06 2.26 -0.10; Zn 46: 1.32 0.76 2.01; O 161: 0.36 -1.13 -2.24; Zn 53: -1.13 0.18 -2.30; In 22: -1.80 -0.75 1.81; In 18: 1.72 -2.11 0.14; O 72: 0.29 2.35 1.40; O 145: 0.10 -0.60 2.78; O 131: 0.68 2.43 -1.40; In 12: 2.59 1.67 -0.90; O 157: -1.73 -2.68 1.12; O 150: -2.29 1.66 -1.89; In 2: -2.71 -2.34 -0.69; O 93: -3.68 -0.68 0.36; Ga 25: 2.16 -1.00 -3.00; O 117: 2.92 -1.90 -1.62; O 143: -2.86 -1.05 -2.35; O 149: -2.89 2.56 0.64", "about_this_form": ["Its H is bonded as at charge +1, and metals nearby trap the two further electrons. Except in Ga-rich films with no In, such forms nearly always lie over their site's form at +1 in HSE06, even with the Fermi level at the conduction edge.", "The film doesn't go back once this defect is undone, so its changes include a lasting rearrangement."], "nuclei": [{"nucleus": "²H of atom 162", "is": "a hydroxyl's H", "neighbours_(and_how_many_O_each_metal_has)": "nearest O at 0.974 and 2.09 Å; its O has Zn at 2.16 Å (6 O), In at 2.19 Å (5 O), Zn at 2.28 Å (5 O)", "C_Q_MHz": {"r²SCAN": 0.27, "LAK": 0.269, "HSE06": 0.272}, "η": {"r²SCAN": 0.04, "LAK": 0.04, "HSE06": 0.04}}, {"nucleus": "¹⁷O of atom 107", "is": "a hydroxyl's O", "neighbours_(and_how_many_O_each_metal_has)": "Zn at 2.16 Å (6 O), In at 2.19 Å (5 O), Zn at 2.28 Å (5 O); H at 0.974 Å", "from_the_defect_Å": 0.97, "in_the_perfect_film": "In at 2.13 Å (5 O), Zn at 2.16 Å (6 O), In at 2.18 Å (5 O), Zn at 2.25 Å (5 O)", "moved_from_there_Å": 0.34, "in_the_perfect_film_in_r²SCAN": {"C_Q_MHz": 3.04, "η": 0.54}, "C_Q_MHz": {"r²SCAN": -5.82, "LAK": -6.17, "HSE06": -5.85}, "η": {"r²SCAN": 0.56, "LAK": 0.48, "HSE06": 0.6}}, {"nucleus": "¹¹⁵In of atom 18", "is": "a metal with a share of the trapped electrons", "neighbours": "O at 2.14, 2.21 and 2.30 Å; nearest metal Zn at 2.83 Å", "from_the_defect_Å": 2.73, "in_the_perfect_film": "O at 2.09, 2.10, 2.17, 2.18 and 2.18 Å; nearest metal Zn at 3.14 Å", "moved_from_there_Å": 1.15, "s_electrons_gained_in_r²SCAN": 0.22, "in_the_perfect_film_in_r²SCAN": {"C_Q_MHz": 212, "η": 0.53}, "C_Q_MHz": {"r²SCAN": -379, "LAK": -388, "HSE06": -401}, "η": {"r²SCAN": 0.2, "LAK": 0.2, "HSE06": 0.2}}], "other_atoms_within_4_Å": {"columns": "the atom (and its neighbours), its distance from the defect in Å, C_Q in MHz in the perfect film in r²SCAN, the same here in r²SCAN, LAK and HSE06, and η here in r²SCAN", "rows": ["O 148 (In2Zn) 2.09 -4.41 -5.86 -5.63 -6.17 0.50", "Zn 39 (6 O) 2.50 19.0 -11.1 -11.5 -11.5 0.41", "Zn 46 (5 O) 2.52 14.3 13.9 14.2 14.1 0.55", "O 161 (Ga2Zn, was InGa2Zn) 2.54 2.44 4.22 4.04 4.33 0.34", "Zn 53 (5 O) 2.57 -25.3 -28.7 -29.3 -29.7 0.72", "In 22 (5 O) 2.66 -255 -312 -309 -330 0.37", "O 72 (InZn2, was In2Zn2) 2.75 2.67 4.07 3.73 4.33 0.17", "O 145 (In2GaZn) 2.85 -1.88 -1.57 -1.57 -1.57 0.17", "O 131 (In3Zn) 2.89 2.79 3.50 3.28 3.66 0.21", "In 12 (5 O) 3.21 279 282 280 300 0.50", "O 157 (In3, was In3Zn) 3.38 3.59 4.05 3.72 4.37 0.34", "O 150 (InZn3) 3.40 -2.95 -2.83 -2.72 -2.98 0.94", "In 2 (5 O) 3.65 239 -230 -228 -243 0.98", "O 93 (In3Zn) 3.76 2.38 -2.60 -2.49 -2.77 0.90", "Ga 25 (4 O, was 5 O) 3.83 -30.3 -23.2 -23.5 -24.2 0.81", "O 117 (In2Ga) 3.84 4.69 4.70 4.33 4.91 0.92", "O 143 (In2Zn2) 3.85 -2.15 -2.36 -2.31 -2.45 0.30", "O 149 (InGaZn) 3.91 5.21 4.91 4.60 5.12 0.49"]}, "run_times": ["r²SCAN ground state, with core levels and field gradients, in VASP, 2 runs (162 to 163 atoms): 779 to 1,687 s each on 16 vCPUs (AMD EPYC, Intel Xeon).", "LAK ground state, with core levels and field gradients, in VASP (163 atoms): 1,047 s on 16 vCPUs (Intel Xeon).", "HSE06 ground state, with core levels and field gradients, in VASP (163 atoms): 3,156 s on 16 vCPUs (AMD EPYC)."]}